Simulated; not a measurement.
{"material": "amorphous Ag₁₄Ga₆Se₈₀", "family": "selector and phase-change alloys", "design": {"base": "Se", "second": "Ag", "second_percent": 14, "third": "Ga", "third_percent": 6, "fourth": null, "fourth_percent": 0}, "nominal_atomic_percent": {"Ag": 14.0, "Ga": 6.0, "Se": 80.0}, "method": "One cell of this glass, which learned potentials quenched from the melt and DFT then relaxed. One cell's values scatter about the glass's. The melts were cooled under a load, which was chosen to bring six trial glasses near their measured densities. So fast a quench leaves more disorder than a real glass has, and the composition may really crystallise or unmix. VASP then calculated the cells in r²SCAN+rVV10 at one k-point, without spin. A cell counts as relaxed if no force is over 0.15 eV/Å. A learned potential proposes how the ions follow a strain or a field, and directions in which it slides are pinned. That can leave one cell's modulus a fifth too high. The moduli are Voigt's averages, an upper bound. Neighbours are counted within 0.4 Å of the sum of their covalent radii but not across four-membered rings, and their means are over the atoms. The mean bond length averages each kind of bond's median. The formation energy is from the elements' crystals and molecules, whose runs had their own cutoff and k-meshes, with no correction. The electrons' responses are plain r²SCAN's. The spectrum is of independent electrons on a finer mesh, with the empty bands raised by HSE06's shift. Tauc's line is fitted where α is 100,000 to 400,000 per cm. The index is at 1550 nm, from that spectrum alone. The index leaves out the defects' absorption, below the Tauc gap or under 0.25 eV in r²SCAN. A nearly gapless cell's index can be a fifth from the others'.", "check_against_measurements": {"summary": "Against measurements on chalcogenide films and glasses, this method's mean error, and its root-mean-square error in a change, were: density 3% low and 4% (32 cases, and 1 with no value); Young's modulus 14% low and 20% (32 cases); index 7% high and 11% (18 cases); dielectric constant κ 4% high and 24% (8 cases, and 2 with no value); Tauc gap 22% low and 29% (27 cases). Over amorphous materials of all sorts, they were 1% high and 2% for 50 bond lengths, and 1% high and 13% for 53 coordination numbers. Between like materials the Tauc gap did no better than predicting no change. There were too few cases to judge dielectric constant κ. No formation energy or thermal conductivity was compared.", "properties": {"density": {"bar": "met", "least_change_taken_as_resolved": "10%"}, "Young's modulus": {"bar": "missed, with an error in a change of 20%, against a bar of 13% and 44% for predicting no change", "least_change_taken_as_resolved": "22%"}, "refractive index": {"bar": "missed, with an error in a change of 11%, against a bar of 3.5% and 22% for predicting no change", "least_change_taken_as_resolved": "13%"}, "mean bond length": {"bar": "missed, with an error in a change of 2.7% among films, against a bar of 2% and 22% for predicting no change", "least_change_taken_as_resolved": "4%"}, "mean coordination number": {"bar": "missed, with an error in a change of 13% (15% among films), against a bar of 10% and 69% for predicting no change", "least_change_taken_as_resolved": "17%"}}, "failed": {"Tauc gap, between like materials": "an error in a change of 29%, against a bar of 9% and 24% for predicting no change"}}, "atoms_in_the_cell": {"Ag": 14, "Ga": 6, "Se": 80}, "density_g_per_cm3": 5.12, "youngs_modulus_gpa": 22.686, "mean_coordination": 2.9, "mean_bond_length_angstrom": 2.516, "formation_energy_ev_per_atom": -0.021, "refractive_index": 3.422, "tauc_gap_ev": 0.994, "bulk_modulus_gpa": 20.629, "shear_modulus_gpa": 8.615, "hse06_gap_between_levels_at_gamma_ev": 0.273, "failures": ["It gave no response to a field. Its gap in r²SCAN is under 0.25 eV, which is too narrow for a finite field."], "structure_from_the_learned_potential": {"cubic_cell_side_angstrom": 13.771, "positions_angstrom": {"Ag": [[2.818, 8.818, 12.502], [3.898, 1.488, 6.398], [2.012, 5.664, 8.204], [11.38, 7.847, 11.935], [0.737, 3.625, 6.581], [2.37, 5.5, 13.57], [4.834, 0.753, 13.435], [0.305, 13.743, 10.058], [10.348, 4.489, 7.227], [12.86, 3.129, 3.224], [12.914, 8.34, 0.545], [6.567, 8.07, 4.454], [3.43, 8.174, 8.107], [9.942, 9.209, 8.526]], "Ga": [[8.538, 3.304, 4.242], [11.186, 11.612, 11.41], [3.277, 9.249, 2.076], [3.236, 11.477, 4.681], [12.369, 10.443, 6.181], [13.479, 13.218, 13.38]], "Se": [[5.008, 7.636, 11.761], [6.194, 3.723, 4.24], [9.115, 2.349, 6.382], [5.314, 9.693, 0.806], [2.174, 11.311, 2.573], [9.903, 3.849, 11.288], [9.977, 10.075, 6.096], [7.954, 13.605, 12.128], [5.575, 5.126, 9.086], [9.527, 1.898, 2.519], [1.763, 7.831, 0.908], [11.354, 1.58, 4.747], [9.78, 5.233, 3.551], [2.726, 3.064, 8.246], [12.165, 10.213, 9.735], [0.797, 2.864, 13.534], [10.822, 6.988, 9.56], [8.312, 9.822, 10.756], [13.083, 12.128, 4.681], [2.604, 11.495, 12.372], [5.52, 3.24, 12.868], [9.384, 12.323, 1.018], [12.416, 2.388, 0.779], [2.471, 13.02, 6.437], [13.199, 8.212, 6.25], [6.237, 10.762, 6.22], [4.62, 0.636, 2.428], [7.229, 1.746, 9.418], [13.103, 1.276, 6.397], [12.678, 3.108, 9.761], [9.764, 6.509, 5.585], [3.269, 11.641, 8.247], [0.112, 8.302, 3.925], [12.702, 0.147, 1.724], [12.563, 11.18, 2.596], [9.132, 5.333, 9.656], [5.578, 11.863, 4.248], [11.89, 0.092, 11.705], [0.5, 5.595, 11.728], [12.531, 5.788, 13.296], [6.929, 2.972, 7.448], [12.114, 1.078, 8.49], [3.974, 0.518, 10.776], [7.133, 9.656, 2.348], [2.024, 1.998, 10.201], [8.425, 7.964, 1.276], [7.603, 2.82, 0.155], [0.673, 7.919, 11.09], [13.141, 5.069, 4.84], [0.373, 10.947, 13.041], [2.95, 9.3, 5.729], [7.545, 12.389, 7.282], [8.907, 4.65, 13.296], [5.786, 1.395, 4.466], [11.954, 7.597, 2.897], [10.207, 10.937, 2.727], [8.921, 12.138, 10.415], [6.953, 9.098, 9.016], [1.792, 0.739, 13.078], [2.32, 0.682, 2.942], [3.957, 7.964, 4.051], [12.772, 4.754, 8.186], [1.662, 11.451, 10.014], [7.519, 6.593, 6.262], [8.095, 0.012, 2.309], [5.166, 6.466, 1.017], [1.395, 6.11, 4.309], [4.351, 4.256, 0.934], [1.853, 2.988, 2.931], [7.334, 6.087, 2.178], [4.811, 9.326, 10.061], [9.472, 12.42, 5.983], [6.157, 12.37, 12.95], [10.976, 10.083, 13.202], [2.843, 3.736, 4.946], [5.439, 0.189, 9.043], [4.575, 5.972, 7.129], [0.829, 7.941, 8.713], [4.009, 5.729, 10.76], [13.008, 11.699, 8.126]]}}, "structure_relaxed_by_dft": {"cubic_cell_side_angstrom": 13.88, "positions_angstrom": {"Ag": [[2.788, 8.807, 12.676], [4.419, 1.336, 6.788], [2.31, 5.67, 8.305], [11.408, 7.92, 12.111], [0.758, 3.748, 6.671], [2.39, 5.521, 13.577], [4.668, 0.729, 13.498], [0.345, 0.031, 10.197], [10.399, 4.419, 7.365], [12.561, 3.399, 3.155], [13.142, 8.716, 0.566], [6.692, 8.365, 4.366], [3.851, 8.205, 8.118], [9.952, 8.983, 8.173]], "Ga": [[8.568, 3.331, 4.265], [11.277, 11.638, 11.596], [3.327, 9.287, 2.171], [3.285, 11.521, 4.793], [12.45, 10.56, 6.213], [13.609, 13.321, 13.521]], "Se": [[5.008, 7.701, 11.827], [6.204, 3.721, 4.316], [9.257, 2.308, 6.36], [5.291, 9.717, 0.782], [2.216, 11.335, 2.677], [10.037, 3.923, 11.388], [10.042, 10.174, 5.919], [7.881, 13.725, 12.24], [5.636, 4.958, 9.194], [9.519, 1.955, 2.507], [1.793, 7.832, 0.987], [11.395, 1.603, 4.792], [9.836, 5.28, 3.624], [2.71, 3.045, 8.197], [12.014, 10.195, 9.813], [0.83, 2.937, 13.696], [10.795, 7.141, 9.703], [8.344, 9.938, 11.32], [13.239, 12.289, 4.788], [2.611, 11.486, 12.324], [5.526, 3.209, 12.881], [9.447, 12.573, 1.011], [12.514, 2.428, 0.773], [2.628, 13.135, 6.581], [13.275, 8.316, 6.215], [6.272, 10.873, 6.367], [4.682, 0.687, 2.428], [7.302, 1.722, 9.514], [13.21, 1.328, 6.41], [12.831, 3.126, 9.833], [9.824, 6.476, 5.717], [3.183, 11.567, 8.295], [13.798, 8.347, 3.865], [12.831, 0.202, 1.75], [12.673, 11.357, 2.7], [9.192, 5.361, 9.734], [5.635, 11.922, 4.352], [12.009, 0.021, 11.811], [0.512, 5.695, 11.721], [12.783, 6.031, 13.398], [6.955, 2.897, 7.487], [12.305, 1.083, 8.518], [3.934, 0.447, 10.787], [7.24, 9.74, 2.172], [2.044, 2.123, 10.263], [8.457, 7.968, 1.132], [7.617, 2.858, 0.12], [0.72, 8.012, 11.015], [13.246, 5.049, 4.98], [0.395, 11.027, 13.136], [3.005, 9.308, 5.831], [7.669, 12.453, 7.394], [8.939, 4.678, 13.355], [5.813, 1.387, 4.483], [11.842, 7.837, 2.794], [10.298, 11.221, 2.753], [8.936, 12.129, 10.661], [7.289, 9.077, 9.432], [1.8, 0.799, 13.19], [2.396, 0.706, 2.986], [4.052, 8.01, 4.144], [12.843, 4.789, 8.26], [1.483, 11.538, 10.002], [7.545, 6.845, 6.225], [8.089, 0.061, 2.31], [5.197, 6.463, 1.004], [1.231, 6.2, 4.153], [4.368, 4.244, 0.841], [1.873, 3.009, 3.004], [7.378, 6.15, 2.16], [5.0, 9.425, 10.113], [9.523, 12.52, 5.989], [6.063, 12.498, 12.999], [11.026, 10.143, 13.414], [2.772, 3.81, 5.003], [5.5, 0.169, 9.142], [4.823, 5.958, 7.205], [1.144, 7.928, 8.725], [4.074, 5.782, 10.826], [12.955, 11.71, 8.277]]}}, "run_times": ["melt and quench on the learned potential PET-MAD-S 1.6 (with VASP's single points, to correct its pressure), 6 runs (100 atoms): 5,166 to 6,651 s each on 4 vCPUs (AMD EPYC).", "r²SCAN+rVV10 relaxation in VASP, 6 runs (100 atoms): 684 to 2,352 s each on 16 vCPUs (AMD EPYC, Intel Xeon).", "a step, with no result, 4 runs: 122 to 169 s each on 16 vCPUs (AMD EPYC).", "r²SCAN+rVV10 elastic constants in VASP, 6 runs (100 atoms): 936 to 1,702 s each on 16 vCPUs (AMD EPYC, Intel Xeon).", "HSE06 levels in VASP, 4 runs (100 atoms): 246 to 345 s each on 16 vCPUs (AMD EPYC, Intel Xeon).", "r²SCAN optical spectrum in VASP, 4 runs (100 atoms): 808 to 971 s each on 16 vCPUs (AMD EPYC, Intel Xeon)."]}